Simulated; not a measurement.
{"material": "amorphous Ta₅₃Si₂₁Al₁₃Ti₁₃ oxide", "nominal_atomic_percent": {"Al": 4.06, "O": 68.75, "Si": 6.56, "Ta": 16.56, "Ti": 4.06}, "how_its_cells_were_made": "The learned potential PET-MAD-S 1.6 cooled 6 melts of about 97 atoms (starting temperature 3800 to 4500 K) at 84 to 98 K/ps, with its pressure corrected to DFT's, to 45% of their starting temperature, and then to 300 K in a few ps. VASP, in r²SCAN+rVV10 without spin, then relaxed each glass's atoms and volume at 0 K. Springs kept the hot anions from pairing. So fast a quench leaves more disorder than a real glass has, and the composition may really crystallise or unmix.", "cell": "Number 5 of 6. One cell's values scatter about the glass's.", "atoms_in_the_cell": {"Al": 4, "O": 66, "Si": 6, "Ta": 16, "Ti": 4}, "structure": {"method": "A learned potential's quench, last relaxed in r²SCAN+rVV10 by our DFT code.", "cubic_cell_side_angstrom": 10.872, "positions_angstrom": {"Al": [[4.37, 4.78, 8.08], [6.82, 6.73, 2.22], [8.29, 1.97, 0.93], [2.12, 0.77, 2.01]], "O": [[10.14, 2.31, 6.34], [0.82, 5.64, 5.5], [5.86, 5.58, 7.69], [8.26, 9.61, 0.28], [7.89, 3.31, 7.9], [10.06, 9.36, 6.44], [7.81, 8.1, 2.86], [9.35, 3.3, 1.35], [9.25, 4.9, 6.68], [2.72, 3.08, 4.8], [8.0, 1.04, 6.14], [8.45, 3.59, 4.27], [4.41, 1.87, 10.65], [1.93, 9.59, 5.43], [9.63, 6.04, 10.0], [10.32, 0.9, 8.41], [1.95, 2.55, 9.26], [6.41, 10.42, 2.29], [10.56, 6.98, 7.38], [5.39, 6.81, 3.36], [1.3, 3.51, 6.67], [9.75, 9.35, 3.35], [4.53, 4.05, 9.63], [6.67, 2.55, 1.13], [8.29, 10.03, 8.09], [4.07, 4.01, 1.29], [3.67, 9.12, 0.22], [4.15, 1.04, 6.27], [10.56, 0.45, 4.87], [2.5, 6.61, 1.63], [1.19, 10.14, 2.21], [4.57, 9.42, 3.8], [1.87, 0.84, 3.87], [3.88, 6.67, 10.28], [4.95, 4.07, 3.89], [3.22, 10.53, 8.65], [10.11, 8.59, 9.51], [1.48, 0.98, 6.76], [3.86, 0.25, 1.85], [8.11, 1.26, 10.19], [2.01, 4.75, 10.71], [9.52, 6.79, 4.86], [6.46, 7.6, 6.02], [2.65, 5.44, 3.72], [4.1, 3.79, 6.64], [8.06, 6.89, 8.02], [6.38, 2.98, 5.78], [0.1, 5.65, 2.7], [6.32, 7.66, 0.73], [8.46, 5.82, 2.54], [5.79, 8.04, 8.59], [5.14, 1.21, 3.87], [6.03, 5.28, 1.53], [0.13, 3.21, 3.82], [1.91, 2.52, 1.67], [5.74, 10.2, 10.09], [10.12, 7.68, 1.16], [1.21, 7.18, 10.29], [10.24, 3.75, 8.95], [8.86, 0.78, 2.1], [3.71, 6.63, 5.53], [4.28, 9.15, 6.43], [2.09, 0.67, 0.12], [7.3, 4.58, 10.05], [0.9, 7.78, 3.53], [2.82, 5.57, 7.66]], "Si": [[6.5, 7.02, 7.55], [4.96, 10.76, 2.98], [2.4, 6.3, 0.0], [10.26, 6.05, 6.1], [1.56, 6.38, 2.96], [10.48, 7.33, 10.48]], "Ta": [[3.74, 0.07, 10.46], [3.02, 10.56, 6.76], [4.86, 7.96, 5.05], [2.57, 4.95, 5.92], [8.69, 4.88, 8.71], [9.69, 7.36, 3.03], [4.71, 2.56, 5.15], [5.83, 3.9, 0.21], [2.76, 3.0, 0.1], [0.75, 9.92, 3.98], [9.56, 4.16, 2.94], [0.49, 2.5, 8.12], [9.59, 0.33, 6.72], [8.19, 9.94, 2.09], [1.0, 2.14, 5.08], [5.11, 8.16, 10.35]], "Ti": [[8.16, 2.97, 6.14], [4.39, 5.21, 2.74], [9.45, 8.35, 7.87], [7.57, 10.55, 9.71]]}}, "density": {"method": "The volume that VASP's r²SCAN+rVV10 gave after the learned potential's quench.", "known_error": "It was 4% from the measured density (root mean square) in 45 oxide glasses and dense films.", "g_per_cm3": 5.71}, "thermal_conductivity": {"method": "Calculated by the harmonic theory of Allen and Feldman, in r²SCAN+rVV10 without spin, by our plane-wave PAW DFT code. That relaxed the cell's atoms again at its volume, to 0.003 eV/Å, and found its force constants by perturbation theory, at 500 eV and Γ. They were interpolated to 4×4×4 wavevectors, with the long-ranged forces of the Born charges. A mode's diffusivity sums its couplings to the others by the heat flux, and we gave that sum's delta function a Gaussian's standard deviation of 1.3 meV, which is four spacings of the lower half of the modes. The modes have Bose–Einstein statistics, and the structure is frozen at every temperature. Anharmonicity, the long free paths of sound waves, any electrons' heat and a film's interfaces are left out.", "known_error": "It usually reads low, and it failed its check on films. For about 55 bulk oxide glasses at room temperature, it gave a median 0.8 of the measured value, and 0.65 to 1.1 for eight in ten. About a quarter of those were measured as diffusivities, which we multiplied by our own heat capacities. For 19 oxide and nitride films the median was 0.8 too, but that range was 0.5 to 1.6, and it predicted the changes between one laboratory's films no better than assuming none. In–Zn and In–Ga–Zn oxides read 0.45 to 0.75, and no oxide of Hf or Zr could be checked. Other temperatures are nearly unchecked, and the cold values can be much lower still, as Si₃N₄'s was at 100 K.", "at_300_k_w_per_m_k": 0.692, "along_x_y_and_z_at_300_k_w_per_m_k": [0.677, 0.717, 0.683], "by_temperature_w_per_m_k": {"100 K": 0.35, "150 K": 0.477, "200 K": 0.569, "250 K": 0.639, "300 K": 0.692, "400 K": 0.765, "500 K": 0.81, "600 K": 0.838}}, "dielectric_response": {"method": "Perturbation theory in r²SCAN+rVV10 by our DFT code, on a shifted 2×2×2 mesh, with the ions' part from the harmonic modes at Γ. One soft mode can dominate that part in a cell.", "known_error": "These weren't themselves checked against measurements. In 356 oxide cells both constants were a median 2% above those of a method in VASP, whose static constant erred by about 25% against measured oxides. That one was 1.6 to 1.8 times too high for five of nine films with much La or Zr, and only 0.4 to 0.6 of the four highest measured constants, those of Nb₂O₅, SrTa₂O₆, LaLuO₃ and a bismuth borate.", "electronic_dielectric_constant": 3.74, "static_dielectric_constant": 14.9, "mean_born_charges_e": {"Al": 3.12, "O": -2.23, "Si": 3.9, "Ta": 5.8, "Ti": 4.64}}, "run_times": ["r²SCAN+rVV10 relaxation, perturbation theory with a field and Allen–Feldman sums in our DFT code (96 atoms): 467 s on 16 vCPUs (AMD EPYC)."]}